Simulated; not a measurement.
{"formula": "AgZnInTe3", "space_group": "Cm", "property": "infrared spectrum", "method": {"name": "r²SCAN+rVV10, from the harmonic vibrations at Γ and the Born charges, with the response to a field in r²SCAN", "program": "dft", "known_error": "In our tests of r²SCAN on 200 measured infrared and Raman lines of 41 crystals, half of the frequencies were within 1.6% and nine in ten within 7%, soft ones worst, but no intensity was compared with a measurement."}, "notes": ["By symmetry, the optical modes are 10A′ + 5A″, seen in both Raman and infrared spectra.", "Only a few kinds of bond are examined in naming a mode's motion, so it may also stretch others.", "The lines are at their harmonic, transverse frequencies. Stability away from Γ wasn't calculated. Intensities are areas, averaged over directions and for a mole of the formula as it's written. A relative one has the largest as 100. Brackets give the direction of the field that is absorbed. Only the main shares of the kinetic energy are given.", "The values leave out spin–orbit coupling.", "The remaining notes are on the crystal's structure and ground state.", "r²SCAN+rVV10 puts Cu's and Ag's filled d levels too high, so such a compound's gap is typically 0.6 to 1.1 eV too narrow, and can close.", "With spin–orbit coupling a gap in r²SCAN+rVV10 is usually too narrow, so it needn't be nearer the real one than the gap without."], "values": {"infrared_active_lines": 15, "strongest_line_cm-1": 172, "its_intensity_km_per_mol": 157, "total_intensity_km_per_mol": 707, "highest_polar_longitudinal_frequency_cm-1": 200, "lines": [{"frequency_cm-1": 29, "symmetry": "A″ (∥ b)", "relative_intensity": 0, "raman_active": true, "kinetic_energy": "Te 45%, Ag 39%"}, {"frequency_cm-1": 47, "symmetry": "A″ (∥ b)", "relative_intensity": 0, "raman_active": true, "kinetic_energy": "Te 49%, In 27%, Zn 24%"}, {"frequency_cm-1": 54, "symmetry": "A′ (⊥ b)", "relative_intensity": 0, "raman_active": true, "kinetic_energy": "Ag 40%, Te 35%, In 17%"}, {"frequency_cm-1": 61, "symmetry": "A′ (⊥ b)", "relative_intensity": 0, "raman_active": true, "kinetic_energy": "Te 37%, Ag 28%, In 19%"}, {"frequency_cm-1": 109, "symmetry": "A′ (⊥ b)", "relative_intensity": 5, "raman_active": true, "kinetic_energy": "Te 52%, Ag 28%"}, {"frequency_cm-1": 114, "symmetry": "A′ (⊥ b)", "relative_intensity": 6, "raman_active": true, "kinetic_energy": "Te 39%, Ag 36%", "motion": "stretches Ag–Te"}, {"frequency_cm-1": 125, "symmetry": "A′ (⊥ b)", "relative_intensity": 13, "raman_active": true, "kinetic_energy": "Te 66%, Ag 29%", "motion": "stretches Ag–Te"}, {"frequency_cm-1": 135, "symmetry": "A′ (⊥ b)", "relative_intensity": 2, "raman_active": true, "kinetic_energy": "Te 95%"}, {"frequency_cm-1": 137, "symmetry": "A″ (∥ b)", "relative_intensity": 30, "raman_active": true, "kinetic_energy": "Te 54%, Ag 45%", "motion": "stretches Ag–Te"}, {"frequency_cm-1": 152, "symmetry": "A″ (∥ b)", "relative_intensity": 63, "raman_active": true, "kinetic_energy": "Te 54%, In 45%"}, {"frequency_cm-1": 162, "symmetry": "A′ (⊥ b)", "relative_intensity": 77, "raman_active": true, "kinetic_energy": "Zn 56%, Te 30%", "motion": "stretches Zn–Te"}, {"frequency_cm-1": 167, "symmetry": "A″ (∥ b)", "relative_intensity": 67, "raman_active": true, "kinetic_energy": "Zn 60%, Te 40%", "motion": "stretches Zn–Te"}, {"frequency_cm-1": 172, "symmetry": "A′ (⊥ b)", "relative_intensity": 100, "raman_active": true, "kinetic_energy": "Te 46%, In 42%"}, {"frequency_cm-1": 179, "symmetry": "A′ (⊥ b)", "relative_intensity": 25, "raman_active": true, "kinetic_energy": "In 43%, Te 43%"}, {"frequency_cm-1": 189, "symmetry": "A′ (⊥ b)", "relative_intensity": 61, "raman_active": true, "kinetic_energy": "Zn 47%, Te 43%", "motion": "stretches Zn–Te"}]}, "structure": {"cell": {"a": 14.823, "b": 4.45, "c": 6.367, "beta": 115.52}, "sites": [["Ag", "2a", 0, 0, 0], ["Zn", "2a", 0.3389, 0, 0.3382], ["In", "2a", 0.6688, 0, 0.6552], ["Te", "2a", 0.1746, 0, 0.9364], ["Te", "2a", 0.4945, 0, 0.2489], ["Te", "2a", 0.8377, 0, 0.5656]], "relaxed_in": "r²SCAN+rVV10", "starting_structure": "a calculated one, made by putting other elements into a structure from the Materials Project or the Crystallography Open Database and relaxing it with the learned potential PET-OMat"}, "ground_state": {"method": "r²SCAN+rVV10", "program": "dft", "energy_above_hull_meV_per_atom": 14, "magnetic_order": "none"}, "notes_on_the_results": {"notes": ["The Born charges, as means over directions and each element's atoms, are 1.10 for Ag, 2.11 for Zn, 2.73 for In and −1.98 for Te. A line's dipole needn't follow from the mean Born charges, since their principal values run from −2.47 to −1.38 for Te."]}, "run_times": {"this_property": ["r²SCAN+rVV10 finite-difference Γ-point phonons with their ground state (6 atoms, 192 k-points): 8 s on one H100 GPU.", "r²SCAN DFPT permittivity and Born charges with their ground state (6 atoms, 192 k-points, further k-points of its own for the field's response): 6 s on one H100 GPU.", "Together these used 14 s of an H100."]}}